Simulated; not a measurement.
{"formula": "CoAsP", "space_group": "P2_1", "property": "Bader charges", "method": {"name": "r²SCAN, with Bader's analysis of the density", "program": "our DFT code", "known_error": "In our tests on over 100 crystals, our DFT code's and VASP's mean charges of an element differed by 0.01 e in the median, and by about 0.3 e at most, in perchlorates, where our DFT code's match a calculation with all the electrons."}, "notes": ["A Bader charge is not an oxidation state: in a salt it's usually smaller, and in an alloy it also counts how the atoms share the space.", "Our own script averages the atoms' charges, and gives any maximum of the density on a bond between two like atoms of a non-metal or metalloid to those atoms.", "The remaining notes are on the crystal's structure and ground state.", "r²SCAN puts the magnetic metals Cr, Fe and Co too low in energy beside many of their compounds, so one that has been made can seem unstable, most of all where that element is among its competing phases."], "caution": "The crystal's structure or ground state is in some doubt; see the notes after the results.", "structure": {"cell": {"a": 5.711, "b": 5.685, "c": 5.768, "beta": 115.26}, "sites": [["Co", "2a", 0.2199, 0, 0.4739], ["Co", "2a", 0.2375, 0.5028, 0.9556], ["As", "2a", 0.1601, 0.8756, 0.0712], ["As", "2a", 0.342, 0.3761, 0.3869], ["P", "2a", 0.1568, 0.6385, 0.5752], ["P", "2a", 0.3467, 0.1347, 0.8811]], "relaxed_in": "r²SCAN", "starting_structure": "a calculated one from the Alexandria database"}, "values": {"mean_charges_e": {"Co": 0.17, "As": 0.0, "P": -0.17}, "mean_basin_volumes_Å3": {"Co": 10.4, "As": 16.6, "P": 15.4}}, "ground_state": {"method": "r²SCAN", "program": "our DFT code", "energy_above_hull_meV_per_atom": 30, "magnetic_order": "none"}, "notes_on_the_results": {"notes": ["The remaining notes are on the crystal's structure and ground state.", "The crystal lies 30 meV per atom above another structure of this formula, one from Alexandria in space group P2_1/c.", "In r²SCAN, a gap as narrow as this crystal's is often half the real one, or less."]}, "run_times": {"this_property": ["Our DFT code, r²SCAN single point with Bader charges (12 atoms, 252 k-points): 79 s on 4 vCPUs (AMD EPYC)."]}}